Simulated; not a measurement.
{"series": "Ions by the loss of OMe from Ti(OMe)4L (L neutral), in the gas", "what_changes": "the ligand L", "about": "These values are gathered from the members' own records, and the series may have further members that aren't given here. A pair of members is compared in the methods that have both. The methods disagree on it if two put it in opposite orders, each by more than any stated margin, and it's otherwise too close to tell if one is within that margin. Signs are counted likewise. A percentage is null where the mean size is within the margin. Agreement between methods doesn't show that they're right.", "quantities": [{"quantity": "the threshold at 0 K of dissociative attachment, with the electron on what is lost, in eV"}, {"quantity": "the threshold at 0 K of dissociative ionisation, in eV", "methods_and_checks": ["A threshold is the least energy that an electron has to bring for the parts at rest, with no barrier or resonance calculated, and a negative one means that the step gives out energy. Single points in PySCF, in a triple-zeta basis with diffuse functions (quadruple zeta for CCSD(T)), on ωB97X-D3(BJ) structures, with a shared spin–orbit shift and, unless the value is vertical, zero-point energy. A member may never have been made. Each ion has the lowest form that any start reached. Other isomers weren't searched for, and may lie lower. The check that follows covers only the members that are marked as within it. On 16 measured thresholds of dissociative ionisation (of halomethanes, three hydrides and three carbonyls), ωB97M-V is off by a mean of 0.25 eV (2.1%), which passes the limit of 3% that was set beforehand, as do its trends."], "members": [{"member": "e⁻ + Ti(OMe)4(AsH3) → Ti(OMe)3(AsH3)⁺ + OCH3 + 2 e⁻ (L = AsH3, arsine)", "ωB97M-V": 9.31, "PBE0-D3(BJ)": 9.1, "r²SCAN-D4": 9.16, "B2GP-PLYP-D3(BJ)": 9.14}, {"member": "e⁻ + Ti(OMe)4(NHMe2) → Ti(OMe)3(NHMe2)⁺ + OCH3 + 2 e⁻ (L = NHMe2, dimethylamine)", "ωB97M-V": 8.64, "PBE0-D3(BJ)": 8.43, "r²SCAN-D4": 8.5, "B2GP-PLYP-D3(BJ)": 8.56}, {"member": "e⁻ + Ti(OMe)4(OH2) → Ti(OMe)3(OH2)⁺ + OCH3 + 2 e⁻ (L = OH2, aqua)", "ωB97M-V": 9.18, "PBE0-D3(BJ)": 9.01, "r²SCAN-D4": 9.06, "B2GP-PLYP-D3(BJ)": 9.13}, {"member": "e⁻ + Ti(OMe)4(OMe2) → Ti(OMe)3(OMe2)⁺ + OCH3 + 2 e⁻ (L = OMe2, dimethyl ether)", "ωB97M-V": 8.83, "PBE0-D3(BJ)": 8.64, "r²SCAN-D4": 8.71, "B2GP-PLYP-D3(BJ)": 8.75}, {"member": "e⁻ + Ti(OMe)4(SMe2) → Ti(OMe)3(SMe2)⁺ + OCH3 + 2 e⁻ (L = SMe2, dimethyl sulfide)", "ωB97M-V": 8.87, "PBE0-D3(BJ)": 8.65, "r²SCAN-D4": 8.7, "B2GP-PLYP-D3(BJ)": 8.78}], "agreement": {"margin": 0.05, "all methods": {"on_each_member's_sign": {"agree": 5, "disagree": 0}, "on_each_pair's_order": {"agree": 8, "disagree": 0, "too_close_to_tell": 2}}, "PBE0-D3(BJ) against ωB97M-V": {"on_each_member's_sign": {"agree": 5, "disagree": 0}, "on_each_pair's_order": {"agree": 9, "disagree": 0, "too_close_to_tell": 1}, "mean_difference": -0.2, "mean_absolute_difference_as_percent_of_the_mean_size": 2.2, "mean_absolute_difference_in_changes_between_members_as_percent_of_their_mean_size": 7.1}, "r²SCAN-D4 against ωB97M-V": {"on_each_member's_sign": {"agree": 5, "disagree": 0}, "on_each_pair's_order": {"agree": 9, "disagree": 0, "too_close_to_tell": 1}, "mean_difference": -0.14, "mean_absolute_difference_as_percent_of_the_mean_size": 1.6, "mean_absolute_difference_in_changes_between_members_as_percent_of_their_mean_size": 7.7}, "B2GP-PLYP-D3(BJ) against ωB97M-V": {"on_each_member's_sign": {"agree": 5, "disagree": 0}, "on_each_pair's_order": {"agree": 8, "disagree": 0, "too_close_to_tell": 2}, "mean_difference": -0.094, "mean_absolute_difference_as_percent_of_the_mean_size": 1.0, "mean_absolute_difference_in_changes_between_members_as_percent_of_their_mean_size": 14.8}}}, {"quantity": "the threshold at 0 K of dissociative attachment, with the electron on what remains, in eV"}]}